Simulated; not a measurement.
{"formula": "In2PaBr6", "space_group": "P2_1/c", "property": "phonon spectrum", "method": {"name": "harmonic phonons by finite displacements in r²SCAN+rVV10", "program": "The DFT code for the forces and phonopy 4.13 for the interpolation, with our own scripts for the force constants and sums", "known_error": "In our tests of r²SCAN on magnetic insulators, mostly with a U, the highest optical frequency at Γ, without any longitudinal shift, was typically 1% from the measured one and at worst 35% (17 crystals), and the entropy, which lacks the spins' part, up to 22% too low (4)."}, "notes": ["The force constants are from frozen waves at 8 distinct wavevectors, on a superlattice that is at least 14 Å across.", "The LO–TO splitting is from Born charges and ε∞ found by perturbation theory with PBEsol+U, on the crystal as relaxed in PBEsol+U, with a U of 4 eV on Pa, so the longitudinal modes and the highest frequency are less sure than the rest.", "The optical frequencies at Γ are without the shift of the longitudinal modes.", "The sums over the modes are given whether or not the crystal survives to each temperature, and leave out anharmonicity, thermal expansion and the spins' part.", "An instability between the calculated wavevectors could be missed, as could a weak one to a uniform strain.", "The Debye temperature is that of a Debye spectrum with the same mean frequency, and can lie far from the usual one, which rests on the sound waves.", "The dispersion's lines are in the reciprocal axes of the conventional cell, and run from Γ up to the wave that doubles the primitive cell. A point with * is interpolated, which is least sure for the lowest branches, and can make a real mode imaginary. At ζ = 0 the longitudinal modes have their shift for that direction.", "Wavevectors q are in the reciprocal axes of the conventional cell.", "The vibrations are calculated without spin–orbit coupling, which can shift them with such heavy atoms.", "The remaining notes are on the crystal's structure and ground state.", "Few compounds of Pa have been made, so a missing competing phase is likelier than usual.", "A partly filled 5f shell has several states in r²SCAN, and a calculation can end in one that is up to 0.1 eV per atom above the lowest, with another gap and another ranking of the magnetic orders.", "r²SCAN puts the filled 5f levels of protactinium too high and the empty ones too low, so the real gap may be much wider than r²SCAN's, as it was by 1.5 to 2 eV in our tests of three dioxides.", "With spin–orbit coupling a gap in r²SCAN+rVV10 is usually too narrow, so it needn't be nearer the real one than the gap without.", "r²SCAN+rVV10 can choose the wrong magnetic order, or give one to a crystal that really has none."], "caution": "The crystal's structure or ground state is in some doubt; see the notes after the results.", "structure": {"cell": {"a": 7.424, "b": 7.975, "c": 12.743, "beta": 124.25}, "sites": [["In", "4e", 0.2805, 0.0875, 0.7583], ["Pa", "2a", 0, 0, 0], ["Br", "4e", 0.1604, 0.0154, 0.258], ["Br", "4e", 0.2327, 0.7024, 0.0465], ["Br", "4e", 0.3565, 0.1876, 0.0434]], "relaxed_in": "r²SCAN+rVV10", "starting_structure": "a calculated one from the Alexandria database"}, "values": {"has_imaginary_modes": false, "highest_frequency_cm-1": 202, "optical_frequencies_at_gamma_cm-1": [21, 29, 29, 32, 33, 36, 37, 38, 40, 41, 42, 45, 46, 46, 46, 47, 51, 51, 53, 55, 58, 59, 60, 60, 65, 68, 68, 69, 70, 72, 74, 75, 76, 76, 79, 80, 80, 86, 87, 150, 151, 153, 161, 178, 180, 181, 182, 183, 184, 186, 191], "highest_longitudinal_frequency_at_gamma_cm-1": 202, "frequencies_at_zone_boundary_cm-1": {"q = (0, 1/2, 1/2)": [13, 13, 19, 19, 25, 25, 31, 31, 35, 35, 41, 41, 42, 42, 44, 44, 47, 47, 49, 49, 55, 55, 55, 55, 61, 61, 63, 63, 66, 66, 70, 70, 72, 72, 74, 74, 80, 80, 87, 87, 88, 88, 152, 152, 157, 157, 177, 177, 180, 180, 183, 183, 199, 199], "q = (1/2, 0, 0)": [14, 20, 22, 22, 27, 29, 29, 31, 31, 36, 37, 40, 40, 41, 45, 46, 47, 48, 51, 51, 52, 55, 56, 56, 59, 60, 62, 64, 65, 66, 70, 70, 72, 73, 76, 78, 79, 80, 81, 87, 90, 92, 153, 153, 155, 158, 178, 179, 181, 181, 182, 183, 197, 198], "q = (0, 0, 1/2)": [15, 15, 19, 19, 29, 29, 33, 33, 35, 35, 38, 38, 42, 42, 43, 43, 46, 46, 53, 53, 56, 56, 56, 56, 60, 60, 64, 64, 68, 68, 70, 70, 73, 73, 76, 76, 81, 81, 82, 82, 88, 88, 151, 151, 156, 156, 180, 180, 182, 182, 183, 183, 197, 197], "q = (0, 1/2, 0)": [17, 17, 21, 21, 28, 28, 32, 32, 34, 34, 36, 36, 39, 39, 45, 45, 46, 46, 50, 50, 54, 54, 57, 57, 60, 60, 64, 64, 66, 66, 70, 70, 72, 72, 74, 74, 81, 81, 87, 87, 89, 89, 153, 153, 155, 155, 178, 178, 183, 183, 187, 187, 194, 194], "q = (1/2, 0, 1/2)": [18, 18, 23, 23, 28, 28, 30, 30, 31, 31, 39, 39, 44, 44, 46, 46, 47, 47, 48, 48, 53, 53, 58, 58, 59, 59, 64, 64, 68, 68, 70, 70, 72, 72, 76, 76, 79, 79, 85, 85, 89, 89, 154, 154, 156, 156, 179, 179, 182, 182, 187, 187, 192, 192], "q = (1/2, 1/2, 1/2)": [20, 20, 23, 23, 27, 27, 27, 27, 31, 31, 34, 34, 40, 40, 46, 46, 48, 48, 50, 50, 55, 55, 56, 56, 59, 59, 65, 65, 66, 66, 69, 69, 73, 73, 80, 80, 80, 80, 82, 82, 90, 90, 151, 151, 160, 160, 181, 181, 182, 182, 185, 185, 192, 192], "q = (1/2, 1/2, 0)": [21, 21, 24, 24, 26, 26, 28, 28, 30, 30, 32, 32, 42, 42, 43, 43, 49, 49, 50, 50, 54, 54, 57, 57, 61, 61, 64, 64, 66, 66, 70, 70, 74, 74, 77, 77, 81, 81, 84, 84, 88, 88, 154, 154, 156, 156, 182, 182, 185, 185, 186, 186, 189, 189]}, "dispersion_cm-1": {"(ζ, 0, 0)": {"ζ = 0": [0, 0, 0, 21, 29, 29, 32, 33, 36, 37, 39, 40, 42, 45, 46, 46, 46, 47, 49, 51, 53, 55, 58, 59, 60, 60, 63, 65, 67, 68, 69, 72, 74, 75, 76, 76, 79, 80, 80, 85, 87, 91, 150, 151, 153, 161, 180, 181, 182, 183, 184, 184, 191, 199], "ζ = 1/4*": [11, 15, 20, 22, 24, 30, 30, 33, 34, 36, 38, 41, 41, 42, 44, 45, 46, 47, 49, 50, 54, 55, 56, 59, 59, 61, 63, 66, 68, 69, 69, 70, 72, 72, 75, 76, 79, 80, 83, 86, 88, 91, 152, 153, 153, 159, 180, 181, 182, 183, 183, 184, 192, 199], "ζ = 1/2": [14, 20, 22, 22, 27, 29, 29, 31, 31, 36, 37, 40, 40, 41, 45, 46, 47, 48, 51, 51, 52, 55, 56, 56, 59, 60, 62, 64, 65, 66, 70, 70, 72, 73, 76, 78, 79, 80, 81, 87, 90, 92, 153, 153, 155, 158, 178, 179, 181, 181, 182, 183, 197, 198]}, "(0, ζ, 0)": {"ζ = 0": [0, 0, 0, 22, 29, 29, 32, 33, 36, 37, 38, 40, 41, 44, 46, 46, 46, 46, 47, 51, 51, 55, 57, 59, 59, 60, 62, 65, 68, 68, 70, 71, 72, 74, 75, 76, 78, 80, 80, 86, 87, 95, 150, 151, 153, 161, 179, 180, 181, 182, 184, 186, 191, 202], "ζ = 1/4*": [10, 13, 17, 21, 26, 29, 30, 33, 36, 37, 38, 38, 41, 42, 43, 44, 46, 47, 49, 51, 54, 56, 56, 57, 59, 61, 64, 65, 65, 69, 69, 70, 71, 73, 75, 75, 79, 81, 84, 86, 87, 93, 151, 152, 153, 159, 178, 180, 182, 184, 185, 187, 190, 199], "ζ = 1/2": [17, 17, 21, 21, 28, 28, 32, 32, 34, 34, 36, 36, 39, 39, 45, 45, 46, 46, 50, 50, 54, 54, 57, 57, 60, 60, 64, 64, 66, 66, 70, 70, 72, 72, 74, 74, 81, 81, 87, 87, 89, 89, 153, 153, 155, 155, 178, 178, 183, 183, 187, 187, 194, 194]}, "(0, 0, ζ)": {"ζ = 0": [0, 0, 0, 21, 29, 29, 32, 33, 36, 37, 40, 41, 42, 45, 46, 46, 46, 46, 48, 51, 53, 55, 58, 58, 60, 60, 65, 67, 67, 68, 69, 70, 72, 75, 76, 76, 79, 80, 80, 81, 87, 90, 150, 151, 153, 161, 179, 180, 181, 182, 183, 184, 191, 201], "ζ = 1/4*": [8, 10, 16, 20, 25, 30, 31, 34, 35, 37, 39, 41, 42, 43, 43, 45, 46, 46, 51, 52, 53, 55, 58, 58, 60, 60, 65, 65, 67, 69, 69, 71, 71, 74, 75, 76, 80, 80, 81, 82, 87, 89, 150, 152, 152, 159, 179, 180, 182, 182, 183, 184, 193, 200], "ζ = 1/2": [15, 15, 19, 19, 29, 29, 33, 33, 35, 35, 38, 38, 42, 42, 43, 43, 46, 46, 53, 53, 56, 56, 56, 56, 60, 60, 64, 64, 68, 68, 70, 70, 73, 73, 76, 76, 81, 81, 82, 82, 88, 88, 151, 151, 156, 156, 180, 180, 182, 182, 183, 183, 197, 197]}}, "density_of_states": {"bin_width_cm-1": 20, "percent_of_modes": [4, 18, 24, 22, 9, 0, 0, 7, 2, 13, 0]}, "mean_frequency_cm-1": 80, "mean_frequency_by_element_cm-1": {"In": 45, "Pa": 100, "Br": 89}, "debye_temperature_of_the_mean_frequency_K": 154, "widest_gap_cm-1": 55, "branch_groups": [{"branches": 42, "range_cm-1": [0, 95], "kinetic_energy_percent": {"Br": 63, "In": 28}}, {"branches": 4, "range_cm-1": [150, 161], "kinetic_energy_percent": {"Br": 99}}, {"branches": 8, "range_cm-1": [177, 202], "kinetic_energy_percent": {"Br": 69, "Pa": 30}}], "zero_point_energy_meV_per_atom": 15.0, "vibrational_free_energy_meV_per_atom": {"50 K": 12, "100 K": 0, "200 K": -39, "298 K": -89, "600 K": -289, "1000 K": -615}, "vibrational_entropy_J_per_K_mol_atoms": {"50 K": 15.2, "100 K": 28.6, "200 K": 44.6, "298 K": 54.3, "600 K": 71.6, "1000 K": 84.3}, "isochoric_heat_capacity_J_per_K_mol_atoms": {"50 K": 16.7, "100 K": 21.7, "200 K": 24.0, "298 K": 24.5, "600 K": 24.8, "1000 K": 24.9}, "isochoric_specific_heat_at_298_K_J_per_g_K": 0.235, "mean_on_site_force_constant_N_per_m": {"In": 17, "Pa": 206, "Br": 51}, "rms_displacement_along_one_axis_at_298_K_Å": {"In": 0.244, "Pa": 0.17, "Br": 0.208}, "rms_displacement_along_one_axis_at_0_K_Å": {"In": 0.063, "Pa": 0.039, "Br": 0.06}, "rms_displacement_by_axis_at_298_K_Å": {"In": {"a": 0.241, "b": 0.24, "c": 0.247}, "Pa": {"a": 0.167, "b": 0.179, "c": 0.16}, "Br": {"a": 0.211, "b": 0.214, "c": 0.199}}}, "ground_state": {"method": "r²SCAN+rVV10", "program": "dft", "energy_above_hull_meV_per_atom": 0, "magnetic_order": "ferromagnetic", "kind_of_order_is_decided_in_this_method": false}, "notes_on_the_results": {"notes": ["The zone's boundary is listed only where a wave doubles the cell. The softest mode there has 49% of its kinetic energy on Br, 29% on Pa and 23% on In.", "The forces are those of its calculated ferromagnetic order at 0 K.", "The remaining notes are on the crystal's structure and ground state.", "The crystal's relaxation moved far from the starting structure.", "The ground state's moments on protactinium are the spins alone, without the orbital moments that spin–orbit coupling brings. The real moments on protactinium, and their order, may be quite different, or they may vanish.", "The magnetic order is undecided, since the lowest states are too close to rank with confidence. The spins lie 7.4 Å or more apart and hardly couple, so they would be paramagnetic at all but the lowest temperatures.", "The gap depends on the order: in r²SCAN+rVV10 and on the same k-points, another state, with opposed spins and no net moment, has a gap that is 0.06 eV wider."]}, "run_times": {"this_property": ["r²SCAN+rVV10 single point, 132 runs (spin-polarised): from 83 s (18 atoms, 48 k-points) to 38 min (36 atoms, 24 k-points) on 16 vCPUs, summing to 29 h.", "PBEsol+U single point, 4 runs (18 atoms, spin-polarised): from 26 s (12 k-points, light settings) to 89 s (18 k-points) on 4 vCPUs (Intel Xeon), summing to 3.4 min.", "PBEsol+U search for the lowest filling of the orbitals, 2 runs (18 atoms, 4 k-points, spin-polarised, light settings): 20 to 33 s each on 4 vCPUs (Intel Xeon).", "PBEsol+U relaxation, 2 runs (18 atoms, spin-polarised): 2.2 min (18 k-points, 18 steps) and 2.5 min (60 k-points, 2 steps) on 16 vCPUs.", "PBEsol+U single point with band energies, 2 runs (18 atoms, 60 k-points, spin-polarised): 25 s (bands at 44 k-points) and 31 s (bands at 70 k-points) on 16 vCPUs (AMD EPYC).", "PBEsol+U DFPT permittivity and Born charges with their ground state (18 atoms, 24 k-points, 288-point k-mesh for the field's response in a reduced basis, spin-polarised): 9.9 min on 32 vCPUs (Intel Xeon).", "phonopy, phonon spectrum and thermal properties from given force constants (18 atoms): 5 s on 4 vCPUs (AMD EPYC).", "phonopy, phonon density of states from given force constants (18 atoms): 3 s on 4 vCPUs (AMD EPYC).", "phonopy, phonon dispersion from given force constants (18 atoms): 2 s on 4 vCPUs (AMD EPYC).", "Together these used 465 vCPU-hours."]}}